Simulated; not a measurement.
{"conductor": "NiSi (MnP type)", "space_group": "Pnma", "grain_boundary": "asymmetric 104° boundary (2 -3 5)/(-1 0 -1)", "guest": "H", "series": ["3.16 guests per nm² at the asymmetric 104° boundary (2 -3 5)/(-1 0 -1) of NiSi (MnP type)"], "method_of_the_energies": "Plane-wave PAW DFT in our DFT code, at 0 K, without vibrations or spin–orbit coupling. The periodic cell has 328 atoms, and two boundaries about 15 Å apart, which an inversion makes alike. r²SCAN relaxed its atoms (to 0.015 eV/Å, on a coarser mesh, and without the program's test for saddles) and its third vector. The energies are single points on a mesh of 16 k-points in the whole zone, in a single layer along the normal, with a Gaussian smearing of 0.15 eV extrapolated to none, and with the search for lower electronic states on. Those in PBEsol and RPBE are on r²SCAN's structures, scaled evenly to each method's own bulk volume. The plane waves fade out smoothly around 540 eV in r²SCAN, 510 eV in PBEsol and 510 eV in RPBE. The segregation energy is the mean cost of moving a guest to the boundary from the perfect crystal, so a negative one favours the boundary. In the perfect crystal the guest is taken as an added atom, and has the lowest of 3 forms that r²SCAN relaxed, in holes that a learned potential proposed. That cell is fixed, and has 144 sites and 74 k-points. Any of the host's formula units that are gained or lost count at the bulk's energy. The clean boundary has the same cutoffs and k-points.", "method_of_the_resistance": "Landauer transmission at zero bias between two semi-infinite perfect crystals, from plane-wave PAW DFT in our DFT code, in r²SCAN, PBEsol and LAK (the meta-GGA of Lebeda, Aschebrock and Kümmel), all on one structure. The junction's potential comes from a slab of 485 atoms, with about 15 Å or more of each crystal, k-points that span 38 Å or more, a Gaussian smearing of 0.1 eV and no search for lower electronic states. Each crystal's potential comes from a bulk run of its own. The plane waves fade out smoothly around 540 eV in r²SCAN, 510 eV in PBEsol and 570 eV in LAK. The conductance per area, G, is averaged over the electrons' energies at 300 K, with the atoms at rest, and is summed over 38 inequivalent k-points in r²SCAN, on a fixed mesh of 12×6. With G₁ and G₂ the perfect crystals' ballistic conductances, the specific resistance is 1/G − (1/G₁ + 1/G₂)/2, a formula that takes the arriving electrons' directions to be randomised. 1 fΩ m² is 10⁻¹⁵ Ω m². The junction is one boundary of the periodic cell, cut midway to the next on each side, and not relaxed again. The program's second, refined self-consistent run was left out.", "structure_found_by": "The clean boundary is the lowest that r²SCAN relaxed after a search on learned potentials. Each of its repeats was given 4 guests. 4 independent searches, and one more from their best, made 4,509 trials on the learned PET-MAD-XS, many with annealing, that varied the guests' places and the host's atoms. The learned PET-MAD ranked the best, and another learned potential annealed the lowest again. r²SCAN relaxed 19 candidates, and this is the lowest that ended soundly, as the relaxation's mesh ranked them. No larger repeat was tried, and the search kept the boundary to a layer about 10 Å thick. The host could rebuild, so the added resistance includes any change of the host's own form, and the segregation energy any gain that the clean boundary's search had missed.", "tests": "For three lone O and C atoms at such boundaries in Ru and Cu, finer meshes at the boundary changed the segregation energy by at most 0.025 eV (2.5%). A finer sum over k-points, with 15 Å of each crystal in place of 11, changed the added resistance by at most 3% of itself. Thicker grains weren't tested with a guest. Without one, grains about 1.7 times as thick changed the resistance by 7% in MoSi2, by 4% in Cu and by under 2% in seven other conductors. On 15 ordered grain boundaries in 11 conductors, 25 Å of each crystal in the slab changed the resistance by at most 0.5%. As a second code, SIESTA with TBtrans repeated 21 of our smaller general boundaries and faults in PBEsol, on the same structures and by the same formula. Of those, 9 had guests, and all were drawn at random. Our DFT code's whole resistance differed from SIESTA's by a median 0.9%, and by at most 19%.", "lab_check": "We found no usable measurement of what a known amount of an impurity adds to a boundary's resistance. On elemental metals' clean boundaries this method missed its lab check, as in earlier studies, since real polycrystals resisted up to several times as much. These energies haven't been compared with measurements.", "geometry": {"chosen": "At random, from the boundaries with unlike planes on the two sides that fit a small periodic cell, are turned by over 15° and lie over 10° from a symmetric one. It stands for a general boundary, but isn't a draw from a real film's.", "lower grain": {"plane": "(2 -3 5)", "along_x": "[1 -1 -1]"}, "upper grain": {"plane": "(-1 0 -1)", "along_x": "[1 -1 -1]"}, "disorientation_deg": 104, "that_smallest_equivalent_rotation's_axis_from_the_boundary's_normal_deg": 90, "largest_strain_of_either_grain_in_the_plane_percent": 0.02, "r²SCAN_lattice_constants_A": [5.111, 3.345, 5.569]}, "doubts": ["Some of these results are doubtful; see the notes after them."], "guests_per_nm2": 3.16, "segregation_energy_eV": {"r²SCAN": -0.69, "PBEsol": -0.63, "RPBE": -0.63}, "resistance": {"r²SCAN": {"specific_resistance_fOhm_m2": 1.74, "conductance_per_fOhm_m2": 0.2938, "perfect_crystal's_ballistic_conductance_per_fOhm_m2": {"lower grain": 0.578, "upper grain": 0.624}, "percent_of_channels_reflected": {"lower grain": 49.1, "upper grain": 52.9}, "percent_that_must_reflect_for_want_of_a_channel_at_the_same_wavevector_of_this_cell": {"lower grain": 2.0, "upper grain": 9.0}, "change_in_the_resistance_on_every_other_k_point_percent": 0.3}, "PBEsol": {"specific_resistance_fOhm_m2": 1.67, "conductance_per_fOhm_m2": 0.3013, "perfect_crystal's_ballistic_conductance_per_fOhm_m2": {"lower grain": 0.584, "upper grain": 0.632}, "percent_of_channels_reflected": {"lower grain": 48.4, "upper grain": 52.3}, "percent_that_must_reflect_for_want_of_a_channel_at_the_same_wavevector_of_this_cell": {"lower grain": 2.0, "upper grain": 10.0}, "change_in_the_resistance_on_every_other_k_point_percent": 1.1}, "LAK": {"specific_resistance_fOhm_m2": 1.79, "conductance_per_fOhm_m2": 0.2882, "perfect_crystal's_ballistic_conductance_per_fOhm_m2": {"lower grain": 0.574, "upper grain": 0.617}, "percent_of_channels_reflected": {"lower grain": 49.8, "upper grain": 53.3}, "percent_that_must_reflect_for_want_of_a_channel_at_the_same_wavevector_of_this_cell": {"lower grain": 2.0, "upper grain": 9.0}, "change_in_the_resistance_on_every_other_k_point_percent": 0.8}}, "its_range_across_methods_as_percent_of_their_mean": 6.8, "resistivity_that_one_such_boundary_across_a_line_every_10_nm_would_add_uOhm_cm": {"r²SCAN": 17.4, "PBEsol": 16.7, "LAK": 17.9}, "the_clean_boundary": {"r²SCAN_energy_J_m2": 0.93, "specific_resistance_fOhm_m2": {"r²SCAN": 1.94, "PBEsol": 1.85, "LAK": 2.01}}, "added_resistance": {"fOhm_m2": {"r²SCAN": -0.201, "PBEsol": -0.178, "LAK": -0.22}, "as_percent_of_the_clean": {"r²SCAN": -10.4, "PBEsol": -9.6, "LAK": -10.9}, "agreement": "Every method has the resistance fall.", "fOhm_m2_on_every_other_k_point": {"r²SCAN": -0.166, "PBEsol": -0.152, "LAK": -0.183}}, "the_boundary": {"about": "In r²SCAN, against the perfect crystal with as many atoms. An atom is disturbed if its dozen or so nearest neighbours lie, as a root mean square, over 0.23 Å from their places on either side, where one of the wrong element counts as missing. Those counts, the distances and the holes are of the host's atoms alone. A guest's neighbours reach to 1.25 times its shortest bond to another element, allowing for the atoms' sizes.", "guests": [{"height_over_the_boundary's_plane_A": -0.2, "neighbours_A": [["Ni", 1.64], ["Ni", 1.7], ["Ni", 1.71]], "Voronoi_volume_A3": 8.4, "Bader_charge_e": -0.21}, {"height_over_the_boundary's_plane_A": 0.3, "neighbours_A": [["Ni", 1.61], ["Ni", 1.65], ["Ni", 1.76]], "Voronoi_volume_A3": 8.1, "Bader_charge_e": -0.18}, {"height_over_the_boundary's_plane_A": -0.3, "neighbours_A": [["Ni", 1.53], ["Si", 1.75]], "Voronoi_volume_A3": 10.4, "Bader_charge_e": -0.41}, {"height_over_the_boundary's_plane_A": 0.1, "neighbours_A": [["Si", 1.56], ["Si", 1.82]], "Voronoi_volume_A3": 11.1, "Bader_charge_e": -0.71}], "the_guest_in_the_bulk": {"sort": "an added atom", "neighbours_A": [["Ni", 1.67], ["Ni", 1.74], ["Ni", 1.74], ["Si", 1.9]], "Voronoi_volume_A3": 7.3, "Bader_charge_e": -0.29}, "with_the_guests": {"repeat's_area_A2": 126.4, "excess_volume_A3_per_A2": 0.27, "disturbed_atoms_per_nm2": 45.9, "thickness_of_their_layer_A": 6.9, "change_in_pairs_within_2.52_A_per_nm2": {"Si–Si": 1.6, "Si–Ni": -13.4, "Ni–Ni": 6.3}, "shortest_distances_A": {"Si–Si": {"here": 2.36, "in_the_bulk": 2.65}, "Si–Ni": {"here": 2.19, "in_the_bulk": 2.26}, "Ni–Ni": {"here": 2.46, "in_the_bulk": 2.64}}, "roomiest_hole's_distance_to_its_atoms_A": {"here": 2.22, "in_the_bulk": 1.93}}, "clean": {"repeat's_area_A2": 126.4, "excess_volume_A3_per_A2": 0.2, "disturbed_atoms_per_nm2": 48.3, "thickness_of_their_layer_A": 6.7, "change_in_pairs_within_2.52_A_per_nm2": {"Si–Si": 1.6, "Si–Ni": -14.2, "Ni–Ni": 7.9}, "shortest_distances_A": {"Si–Si": {"here": 2.36, "in_the_bulk": 2.65}, "Si–Ni": {"here": 2.2, "in_the_bulk": 2.26}, "Ni–Ni": {"here": 2.42, "in_the_bulk": 2.64}}, "roomiest_hole's_distance_to_its_atoms_A": {"here": 2.14, "in_the_bulk": 1.93}}}, "structure": {"repeat_in_the_plane_A": [[8.2657, 0.0, 0.0], [-1.4951, 15.2944, 0.0]], "lower_crystal": {"fills_the_heights_below_A": -0.118, "vectors_A": [[8.2657, 0.0, 0.0], [-1.4951, 15.2944, 0.0], [-1.8056, -5.7854, 0.753]], "atoms_A": [["Ni", 1.234, 1.689, 2.041], ["Ni", 3.964, 3.693, -0.242], ["Ni", 5.085, 5.758, 0.972], ["Ni", 2.355, 3.754, 3.254], ["Si", 4.046, 1.32, 0.018], ["Si", 1.943, 3.712, 0.986], ["Si", 2.272, 6.127, 2.994], ["Si", 4.376, 3.735, 2.026]]}, "atoms_between_A": [["Si", 3.989, 1.332, -0.043], ["Si", 2.781, 13.962, 0.043], ["Si", 3.805, 9.482, 0.303], ["Ni", 6.947, 11.547, 0.345], ["Ni", 2.871, 11.594, 0.383], ["Si", 1.231, -0.007, 0.494], ["Ni", 0.708, 13.197, 0.626], ["Ni", 4.883, 13.262, 0.667], ["Si", 0.903, 8.211, 0.801], ["Si", 1.879, 3.714, 0.834], ["Ni", 5.04, 5.779, 0.878], ["Si", 0.813, 10.831, 0.891], ["Ni", 0.951, 5.829, 0.908], ["Ni", 7.116, 7.424, 1.263], ["Ni", 3.021, 7.479, 1.279], ["Si", 7.331, 2.395, 1.368], ["Si", 6.214, 9.545, 1.378], ["Si", 7.149, 5.038, 1.397], ["Ni", 1.782, 15.258, 1.702], ["Ni", 7.462, 0.034, 1.748], ["Si", 6.946, 13.239, 1.852], ["Si", 4.3, 3.734, 1.878], ["Ni", 5.274, 1.636, 1.897], ["Ni", 1.191, 1.704, 1.935], ["Si", 3.899, 14.582, 2.371], ["Si", 4.115, 11.937, 2.399], ["Si", 5.102, 7.438, 2.464], ["Ni", 0.014, 9.508, 2.585], ["Ni", 4.198, 9.555, 2.599], ["Si", 1.124, 13.273, 2.901], ["Ni", 2.06, 11.161, 2.93], ["Ni", 6.229, 11.211, 2.931], ["Si", 2.174, 6.167, 2.948], ["Ni", 6.349, 3.695, 3.084], ["Ni", 2.259, 3.788, 3.09], ["Si", 3.226, 1.681, 3.103], ["Si", 2.153, 8.805, 3.127], ["Ni", 4.306, 5.419, 3.393], ["Ni", 0.112, 5.381, 3.395], ["Si", 7.514, 7.512, 3.568], ["Si", 0.214, 3.006, 3.651], ["Si", 0.47, 0.351, 3.699], ["Ni", -0.92, 13.298, 4.113], ["Si", 0.033, 11.186, 4.132], ["Ni", 3.158, 13.243, 4.15], ["Si", 5.666, 1.649, 4.152], ["Ni", 5.161, 14.87, 4.349], ["Ni", 1.072, 14.948, 4.419], ["Si", 6.332, 5.362, 4.586], ["Si", 5.44, 9.915, 4.669], ["Si", 5.29, 12.525, 4.693], ["Ni", 5.511, 7.524, 4.74], ["Ni", 1.324, 7.466, 4.75], ["Si", 3.485, 4.058, 5.083], ["Si", 3.432, 6.718, 5.155], ["Ni", -0.719, 9.168, 5.165], ["Ni", 3.407, 9.092, 5.249], ["Si", 2.442, 11.219, 5.258], ["Ni", 3.623, 1.726, 5.288], ["Ni", 7.715, 1.658, 5.312], ["Si", 0.401, 5.383, 5.682], ["Ni", 1.408, 3.329, 5.685], ["Ni", 5.593, 3.312, 5.689], ["Si", 3.135, 14.916, 5.728], ["Si", 1.588, 1.06, 6.017], ["Si", 0.485, 13.456, 6.02], ["Ni", 4.502, 11.182, 6.404], ["Ni", 0.385, 11.187, 6.406], ["Si", 1.414, 9.118, 6.474], ["Si", 5.708, 15.056, 6.6], ["Ni", 6.62, 12.832, 6.614], ["Ni", 2.492, 5.348, 6.735], ["Si", 6.867, 7.766, 6.812], ["Ni", 6.629, 5.387, 6.817], ["Si", 7.601, 3.239, 6.9], ["Ni", 2.533, 12.879, 6.913], ["Si", 6.574, 10.382, 7.069], ["Ni", 4.709, 7.047, 7.075], ["Ni", 0.729, 7.06, 7.155], ["Si", 4.711, 1.832, 7.216], ["Si", 4.533, 4.511, 7.402], ["Si", 4.07, 9.283, 7.736], ["Ni", 3.837, 15.034, 7.932], ["H", 3.14, 2.073, 7.936], ["Si", 4.661, 12.817, 8.013], ["H", -0.915, 13.234, 8.022], ["Si", 1.764, 3.694, 8.157], ["Si", 0.789, 0.717, 8.211], ["H", 0.711, 14.88, 8.327], ["Si", 2.891, 6.824, 8.354], ["Si", 1.257, 10.999, 8.483], ["H", 5.37, 7.217, 8.533], ["Ni", 6.198, 14.264, 8.72], ["Ni", 6.138, 8.778, 8.818], ["Ni", -0.81, 11.733, 8.829], ["Ni", 3.407, 11.233, 8.865], ["Ni", 2.084, 8.89, 8.874], ["Si", 1.963, 14.14, 8.884], ["Si", 7.272, 4.844, 8.947], ["Ni", 3.807, 2.88, 9.048], ["Ni", -0.2, 2.699, 9.057], ["Si", -0.009, 7.9, 9.067], ["Si", 6.094, 1.607, 9.153], ["Ni", 5.186, 5.712, 9.187], ["Ni", 1.068, 5.717, 9.196], ["Ni", 4.456, 0.505, 10.29], ["Ni", 1.361, 12.491, 10.297], ["Ni", 5.443, 12.544, 10.314], ["Ni", 0.211, 9.784, 10.345], ["Ni", 4.27, 9.507, 10.408], ["Ni", 0.316, 0.548, 10.419], ["Ni", 5.908, 3.591, 10.438], ["Si", -0.649, 13.529, 10.448], ["Si", 6.334, 10.481, 10.484], ["Ni", 1.725, 3.638, 10.495], ["Si", 2.424, 1.45, 10.546], ["Ni", 7.228, 6.557, 10.553], ["Ni", 3.048, 6.694, 10.58], ["Si", 3.828, 4.535, 10.687], ["Si", 5.179, 7.481, 10.719], ["Si", 4.982, 14.819, 10.842], ["Si", 3.454, 11.693, 11.087], ["Si", 2.197, 8.795, 11.196], ["Si", 7.9, 2.649, 11.321], ["Si", 0.99, 5.73, 11.389], ["Si", 2.421, 14.043, 11.702], ["Si", 5.39, 1.879, 11.883], ["Si", -0.13, 8.069, 11.99], ["Si", 1.139, 11.024, 12.017], ["Si", 6.804, 4.923, 12.055], ["Si", 6.478, 12.269, 12.423], ["Si", 1.191, 0.048, 12.477], ["Si", 5.23, 9.247, 12.562], ["Si", 2.613, 3.115, 12.581], ["Ni", 4.438, 13.234, 12.602], ["Ni", 0.35, 13.163, 12.618], ["Ni", 3.329, 0.912, 12.646], ["Si", 3.975, 6.228, 12.685], ["Ni", 7.354, 0.889, 12.696], ["Ni", -0.936, 10.135, 12.709], ["Ni", 4.717, 4.033, 12.776], ["Ni", 3.173, 10.134, 12.796], ["Ni", 6.103, 7.119, 12.823], ["Ni", 1.903, 7.19, 12.86], ["Ni", 0.561, 4.052, 12.876], ["Ni", 6.632, 14.04, 14.03], ["Ni", 2.458, 14.077, 14.042], ["Ni", 1.265, 1.83, 14.089], ["Ni", 5.332, 11.017, 14.13], ["Ni", 5.343, 1.855, 14.146], ["Ni", 2.663, 4.957, 14.187], ["Ni", 4.041, 8.023, 14.227], ["Si", 4.573, 14.963, 14.245], ["Ni", 1.145, 11.035, 14.245], ["Ni", 6.74, 4.96, 14.275], ["Si", 3.273, 11.945, 14.275], ["Ni", -0.146, 8.041, 14.277], ["Si", 7.46, 2.74, 14.29], ["Si", 0.603, 5.873, 14.413], ["Si", 1.982, 8.908, 14.476], ["Si", 0.392, 13.174, 14.88], ["Si", 3.275, 0.924, 14.905], ["Si", -0.912, 10.149, 14.995], ["Si", 4.675, 4.031, 15.026], ["Si", 6.065, 7.121, 15.076]], "upper_crystal": {"fills_the_heights_above_A": 15.334, "vectors_A": [[-1.3541, -3.0589, 0.0], [6.9116, -3.0589, 0.0], [-3.16, 1.3985, 3.7652]], "atoms_A": [["Ni", -1.34, 17.648, 16.476], ["Ni", 1.39, 14.61, 16.534], ["Ni", 2.512, 14.114, 14.191], ["Ni", -0.218, 17.151, 14.133], ["Si", 1.472, 16.403, 18.112], ["Si", -0.63, 15.504, 15.693], ["Si", -0.301, 15.359, 12.555], ["Si", 1.802, 16.257, 14.974]]}}, "notes_on_the_results": {"doubts": ["The host has changed its form, which the added resistance includes. With the guests taken out again, r²SCAN relaxes it to 0.49 eV a repeat above the clean form, where it has 1.86 fΩ m² against the clean form's 1.94.", "Atoms in the middle between the two boundaries lie up to 0.2 Å from the crystal's sites, so the junction is strained where it meets the perfect crystals, and a longer cell may give other values.", "In r²SCAN, PBEsol and LAK: a crystal's potential in the slab strays from its bulk's by over 0.15 eV somewhere, so the slab may be too short."]}, "run_times": ["search for the boundary's low forms, on the learned potentials PET-MAD-XS and PET-MAD, 5 runs: 7,990 to 8,092 s each on 32 vCPUs (AMD EPYC).", "anneals by molecular dynamics, and relaxations with a learned potential, and not DFT (328 atoms): 851 s on one shared H100.", "r²SCAN relaxation of a form of the boundary, in our DFT code, 17 runs (328 atoms): 355 to 792 s each on 16 vCPUs (AMD EPYC, Intel Xeon, Intel Xeon 6975P-C, Intel Xeon Platinum 8488C).", "r²SCAN single points of the grains' perfect crystals, in our DFT code (8 atoms): 9 s on one H200.", "r²SCAN relaxation of a form of the boundary, in our DFT code, 2 runs (328 atoms): 17 to 29 s each on one H100.", "r²SCAN relaxation of the clean boundary, in our DFT code (320 atoms): 12 s on one H200.", "relaxations of the guest in the perfect crystal's holes, on the learned potential PET-MAD (145 atoms): 198 s on 32 vCPUs (AMD EPYC).", "r²SCAN relaxation of the guest in the perfect crystal, in our DFT code, 3 runs (145 atoms): 10 to 13 s each on one H100.", "r²SCAN single point of the perfect supercell, in our DFT code, 2 runs (144 atoms): 12 to 39 s each on one H200.", "r²SCAN single point of the guest in the perfect crystal, in our DFT code (145 atoms): 64 s on one H100.", "PBEsol relaxation of the bulk, in our DFT code (8 atoms): 23 s on 16 vCPUs (AMD EPYC).", "PBEsol single point of the guest in the perfect crystal, in our DFT code (145 atoms): 41 s on one H100.", "PBEsol single point of the perfect supercell, in our DFT code (144 atoms): 33 s on one H200.", "RPBE relaxation of the bulk, in our DFT code (8 atoms): 23 s on 16 vCPUs (AMD EPYC).", "RPBE single point of the guest in the perfect crystal, in our DFT code (145 atoms): 44 s on one H100.", "RPBE single point of the perfect supercell, in our DFT code (144 atoms): 41 s on one H200.", "r²SCAN single point of the bicrystal with its guests, in our DFT code (328 atoms): 75 s on one H100.", "r²SCAN single points of the grains' perfect crystals, in our DFT code (8 atoms): 22 s on one H100.", "PBEsol single point of the bicrystal with its guests, in our DFT code (328 atoms): 34 s on one H100.", "PBEsol single points of the grains' perfect crystals, in our DFT code (8 atoms): 15 s on one H100.", "RPBE single point of the bicrystal with its guests, in our DFT code (328 atoms): 36 s on one H100.", "RPBE single points of the grains' perfect crystals, in our DFT code (8 atoms): 19 s on one H100.", "r²SCAN single point of the bicrystal, in our DFT code (320 atoms): 73 s on one H100.", "PBEsol single point of the bicrystal, in our DFT code (320 atoms): 36 s on one H100.", "RPBE single point of the bicrystal, in our DFT code (320 atoms): 36 s on one H100.", "r²SCAN transmission in our DFT code, 3 runs (481 to 485 atoms): 273 to 337 s each on one H100.", "PBEsol transmission in our DFT code, 2 runs (481 to 485 atoms): 293 to 295 s each on one H100.", "LAK transmission in our DFT code, 2 runs (481 to 485 atoms): 511 to 575 s each on one H100.", "r²SCAN relaxation of the boundary with its guests taken out again, in our DFT code (320 atoms): 20 s on one H100."]}